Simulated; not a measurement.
{"formula": "La3AgO6", "space_group": "P2/m", "property": "infrared spectrum", "method": {"name": "r²SCAN, from the harmonic vibrations at Γ and the Born charges", "program": "dft", "known_error": "In our tests of r²SCAN on 200 measured infrared and Raman lines of 41 crystals, half of the frequencies were within 1.6% and nine in ten within 7%, soft ones worst, but no intensity was compared with a measurement."}, "notes": ["By symmetry, the optical modes are 6Ag + 6Bg, seen in Raman spectra alone; and 6Au + 9Bu, seen in infrared spectra alone.", "Only a few kinds of bond are examined in naming a mode's motion, so it may also stretch others.", "The lines are at their harmonic, transverse frequencies. Stability away from Γ wasn't calculated. Intensities are areas, averaged over directions and for a mole of the formula as it's written. A relative one has the largest as 100, and is null where symmetry forbids the line. Brackets give the direction of the field that is absorbed. Only the main shares of the kinetic energy are given.", "The remaining notes are on the crystal's structure and ground state.", "In our tests on oxides and fluorides of Cu or Ag that is beyond divalent, the gap in r²SCAN was typically 45 to 65% narrower than HSE06's, which may itself be too wide."], "caution": "Some of these results are doubtful; see the notes after them.", "structure": {"cell": {"a": 3.979, "b": 5.754, "c": 6.978, "beta": 104.16}, "sites": [["Ag", "1a", 0, 0, 0], ["La", "1c", 0, 0, 0.5], ["La", "2n", 0.3854, 0.5, 0.2258], ["O", "2l", 0.5, 0.2538, 0.5], ["O", "4o", 0.1375, 0.2487, 0.8332]], "relaxed_in": "r²SCAN", "starting_structure": "a calculated one, made by putting other elements into a structure from the Materials Project or the Crystallography Open Database and relaxing it with the learned potential PET-OMat"}, "values": {"infrared_active_lines": 15, "strongest_line_cm-1": 258, "its_intensity_km_per_mol": 1532, "total_intensity_km_per_mol": 8222, "highest_polar_longitudinal_frequency_cm-1": 636, "lines": [{"frequency_cm-1": 49, "symmetry": "Bg", "relative_intensity": null, "raman_active": true, "kinetic_energy": "La 51%, O 49%"}, {"frequency_cm-1": 111, "symmetry": "Bu (⊥ b)", "relative_intensity": 6, "raman_active": false, "kinetic_energy": "La 66%, Ag 31%"}, {"frequency_cm-1": 112, "symmetry": "Bu (⊥ b)", "relative_intensity": 3, "raman_active": false, "kinetic_energy": "La 86%"}, {"frequency_cm-1": 113, "symmetry": "Ag", "relative_intensity": null, "raman_active": true, "kinetic_energy": "La 96%"}, {"frequency_cm-1": 124, "symmetry": "Bu (⊥ b)", "relative_intensity": 18, "raman_active": false, "kinetic_energy": "La 63%, Ag 25%"}, {"frequency_cm-1": 130, "symmetry": "Au (∥ b)", "relative_intensity": 15, "raman_active": false, "kinetic_energy": "Ag 37%, La 36%, O 27%", "motion": "shifts AgO₄ groups"}, {"frequency_cm-1": 140, "symmetry": "Bu (⊥ b)", "relative_intensity": 20, "raman_active": false, "kinetic_energy": "Ag 50%, La 35%"}, {"frequency_cm-1": 169, "symmetry": "Bg", "relative_intensity": null, "raman_active": true, "kinetic_energy": "O 53%, La 47%"}, {"frequency_cm-1": 189, "symmetry": "Ag", "relative_intensity": null, "raman_active": true, "kinetic_energy": "La 90%"}, {"frequency_cm-1": 197, "symmetry": "Au (∥ b)", "relative_intensity": 0, "raman_active": false, "kinetic_energy": "La 79%"}, {"frequency_cm-1": 230, "symmetry": "Bg", "relative_intensity": null, "raman_active": true, "kinetic_energy": "O 98%", "motion": "turns AgO₄ groups"}, {"frequency_cm-1": 258, "symmetry": "Bu (⊥ b)", "relative_intensity": 100, "raman_active": false, "kinetic_energy": "O 77%", "motion": "stretches La–O"}, {"frequency_cm-1": 276, "symmetry": "Au (∥ b)", "relative_intensity": 89, "raman_active": false, "kinetic_energy": "O 88%", "motion": "stretches La–O"}, {"frequency_cm-1": 285, "symmetry": "Au (∥ b)", "relative_intensity": 7, "raman_active": false, "kinetic_energy": "O 83%", "motion": "bends AgO₄ groups"}, {"frequency_cm-1": 301, "symmetry": "Bu (⊥ b)", "relative_intensity": 43, "raman_active": false, "kinetic_energy": "O 88%", "motion": "stretches La–O"}, {"frequency_cm-1": 305, "symmetry": "Ag", "relative_intensity": null, "raman_active": true, "kinetic_energy": "O 89%", "motion": "turns AgO₄ groups"}, {"frequency_cm-1": 318, "symmetry": "Bg", "relative_intensity": null, "raman_active": true, "kinetic_energy": "O 100%", "motion": "stretches La–O"}, {"frequency_cm-1": 340, "symmetry": "Au (∥ b)", "relative_intensity": 22, "raman_active": false, "kinetic_energy": "O 94%", "motion": "bends AgO₄ groups"}, {"frequency_cm-1": 353, "symmetry": "Bu (⊥ b)", "relative_intensity": 17, "raman_active": false, "kinetic_energy": "O 91%", "motion": "bends AgO₄ groups"}, {"frequency_cm-1": 364, "symmetry": "Bg", "relative_intensity": null, "raman_active": true, "kinetic_energy": "O 100%", "motion": "stretches La–O"}, {"frequency_cm-1": 365, "symmetry": "Ag", "relative_intensity": null, "raman_active": true, "kinetic_energy": "O 99%", "motion": "bends AgO₄ groups"}, {"frequency_cm-1": 436, "symmetry": "Bu (⊥ b)", "relative_intensity": 92, "raman_active": false, "kinetic_energy": "O 94%", "motion": "stretches La–O"}, {"frequency_cm-1": 495, "symmetry": "Bg", "relative_intensity": null, "raman_active": true, "kinetic_energy": "O 100%", "motion": "stretches Ag–O antisymmetrically"}, {"frequency_cm-1": 522, "symmetry": "Au (∥ b)", "relative_intensity": 84, "raman_active": false, "kinetic_energy": "O 78%, Ag 21%", "motion": "stretches Ag–O antisymmetrically"}, {"frequency_cm-1": 525, "symmetry": "Ag", "relative_intensity": null, "raman_active": true, "kinetic_energy": "O 98%", "motion": "stretches La–O"}, {"frequency_cm-1": 583, "symmetry": "Ag", "relative_intensity": null, "raman_active": true, "kinetic_energy": "O 100%", "motion": "stretches Ag–O symmetrically"}, {"frequency_cm-1": 602, "symmetry": "Bu (⊥ b)", "relative_intensity": 20, "raman_active": false, "kinetic_energy": "O 87%", "motion": "stretches Ag–O antisymmetrically"}]}, "ground_state": {"method": "r²SCAN", "program": "dft", "energy_above_hull_meV_per_atom": 0, "magnetic_order": "none"}, "notes_on_the_results": {"notes": ["The second strongest line, at 436 cm⁻¹, is 92% as strong as the strongest, so a small error could make them change places.", "The Born charges, as means over directions and each element's atoms, are 1.78 for Ag, 4.29 for La and −2.44 for O. A line's dipole needn't follow from the mean Born charges, since their principal values run from 0.39 to 2.78 for Ag, from 3.47 to 5.03 for La and from −3.15 to −1.74 for O.", "The remaining notes are on the crystal's structure and ground state.", "The crystal's relaxation began in space group P-1 with 10 atoms in the primitive cell, and ended within 0.03 Å of the higher symmetry of space group P2/m."]}, "run_times": {"this_property": ["r²SCAN DFPT Γ-point phonons, permittivity and Born charges with their ground state (10 atoms, 90 k-points, further k-points of its own for the field's response): 38 s on 16 vCPUs (AMD EPYC)."]}}